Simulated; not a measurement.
{"formula": "Sc5ZrRh4", "space_group": "P4/mmm", "property": "plasma frequency and Fermi velocity", "method": {"name": "r²SCAN", "program": "The DFT code and BoltzTraP2 26.3.1", "known_error": "In our tests on 28 metals, its plasma frequencies missed the measured ones by 13% in the median and were mostly too high, most of all in the magnets Fe and FeSn, at 1.7 and 2.6 times the measured."}, "notes": ["BoltzTraP2 interpolated the bands from 15741 irreducible k-points. The sums over the Fermi surface are at 300 K, without spin–orbit coupling. The plasma frequency is Drude's, unscreened. All electrons are taken to have one mean free path λ, which isn't calculated. Correlations that make electrons heavier are left out.", "These are the figures of the magnetic order that is given, and can change much with that order."], "caution": "The crystal's structure or ground state is in some doubt; see the notes after the results.", "structure": {"cell": {"a": 3.219, "c": 17.353}, "sites": [["Sc", "1a", 0, 0, 0], ["Sc", "2g", 0, 0, 0.185], ["Sc", "2g", 0, 0, 0.3688], ["Zr", "1d", 0.5, 0.5, 0.5], ["Rh", "2h", 0.5, 0.5, 0.0925], ["Rh", "2h", 0.5, 0.5, 0.2774]], "relaxed_in": "r²SCAN", "starting_structure": "a calculated one from the Alexandria database"}, "values": {"plasma_frequency_eV": 3.51, "rms_fermi_velocity_1e5_m_per_s": 4.11, "resistivity_times_mean_free_path_1e-16_ohm_m2": 18.1, "lowest_plasma_frequency_eV": 2.55, "highest_plasma_frequency_eV": 3.9, "resistivity_times_mean_free_path_along_best_axis_1e-16_ohm_m2": 15.3, "resistivity_times_mean_free_path_along_worst_axis_1e-16_ohm_m2": 28.5}, "ground_state": {"method": "r²SCAN", "program": "dft", "energy_above_hull_meV_per_atom": 27, "magnetic_order": "antiferromagnetic"}, "notes_on_the_results": {"notes": ["The plasma frequency is 3.90 eV in the ab plane and 2.55 along c, with a root mean square of 3.51. On their own k-mesh, these sums have 0.50 states per eV and atom at the Fermi level.", "The resistivity times λ is 15.3 × 10⁻¹⁶ Ω m² in the ab plane and 28.5 along c, with a harmonic mean of 18.1.", "The remaining notes are on the crystal's structure and ground state.", "Only some starts reach its moments, and DFT often gives such a metal moments that the real one lacks, so this one's may not be real."]}, "run_times": {"this_property": ["r²SCAN single point with band energies, 90 runs (20 atoms, 256 k-points, spin-polarised): from 35 s (bands at 30 k-points) to 3.2 min (bands at 344 k-points) on 16 vCPUs (AMD EPYC), summing to 3.1 h.", "BoltzTraP2, band interpolation and Boltzmann transport, 6 runs (20 atoms): from 5 s (24 bands, 30 irreducible k-points) to 66 s (26 bands, 2,658 irreducible k-points) on 4 vCPUs (AMD EPYC), summing to 1.7 min.", "BoltzTraP2, band interpolation and Boltzmann transport, 2 runs (20 atoms, 26 bands): 5.6 min (7,567 irreducible k-points) and 25 min (15,741 irreducible k-points) on 32 vCPUs (AMD EPYC).", "Together these used 67 vCPU-hours."]}}